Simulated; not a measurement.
{"formula": "Bi6O5F8", "space_group": "P1", "property": "orbital make-up of the electronic states", "method": {"name": "r²SCAN, with Löwdin's projections of the states", "program": "our DFT code", "known_error": "In our tests on 61 crystals, our DFT code and VASP agreed within 0.05 eV on a centre and 1 point on a share nine times in ten, but another choice of orbitals often changes a share by 10 to 60% of itself, and typically moves a centre by 0.1 eV, or by 0.3 for an early metal's d and 0.7 for a metal's p."}, "notes": ["Our DFT code projects the states on free atoms' orbitals, made orthogonal by Löwdin's method, and our own script averages over energy, so counts and shares are approximate.", "A shell's centre is the mean energy of the middle 80% of its filled states, over all its element's atoms, and its marks are the means around their 10% and 90% points. Its count includes its share of the bonds, so a formally empty shell has one too.", "What a shell has below the lowest energy that is counted, as in the 2s bands of N, O and F, is left out, so its count can be short.", "Energies are from the valence-band top, and states are counted down to −12 eV, or −17 for Bi 6s. A shell may have gaps between its marks, so its centre is a mean and needn't be a level. Weight in a distant band can pull a mark far out, and the centre too.", "The shares of the highest filled and the lowest empty state are means over any states that are degenerate with them. Those within 0.3 eV can differ, since a flatter band nearby can outweigh that state.", "The rest of the states lies in shells that aren't named, such as most elements' outer s, or in no orbital, as between the atoms.", "These states are calculated without spin–orbit coupling, which would split Bi 6p.", "The remaining notes are on the crystal's structure and ground state.", "With spin–orbit coupling a gap in r²SCAN is usually too narrow, so it needn't be nearer the real one than the gap without."], "caution": "The crystal's structure or ground state is in some doubt; see the notes after the results.", "structure": {"cell": {"a": 3.994, "b": 5.836, "c": 12.158, "alpha": 90.26, "beta": 90.33, "gamma": 90.32}, "sites": [["Bi", "1a", 0, 0, 0], ["Bi", "1a", -0.0636, 0.002, 0.6902], ["Bi", "1a", 0.5147, 0.4517, 0.5007], ["Bi", "1a", 0.5077, 0.412, 0.1665], ["Bi", "1a", 0.4955, 0.4334, 0.8347], ["Bi", "1a", 1.0057, 0.9844, 0.3213], ["O", "1a", 0.0182, 0.2196, 0.8494], ["O", "1a", 0.5117, 0.1954, 0.325], ["O", "1a", 0.5072, 0.1957, 0.0124], ["O", "1a", 0.5336, 0.2704, 0.6702], ["O", "1a", 1.0076, 0.2017, 0.1637], ["F", "1a", 0.0292, 0.6223, 0.7544], ["F", "1a", 0.5211, 0.7909, 0.5968], ["F", "1a", 0.5111, 0.7077, 0.3413], ["F", "1a", 0.4891, 0.6874, 0.0109], ["F", "1a", 0.5526, 0.9042, 0.8131], ["F", "1a", 1.013, 0.6329, 0.4815], ["F", "1a", 1.0054, 0.1807, 0.5001], ["F", "1a", 1.0035, 0.7191, 0.1786]], "relaxed_in": "r²SCAN", "starting_structure": "a calculated one from the Materials Project"}, "values": {"filled_shells": {"Bi 6s": {"electrons_per_atom": 1.8, "centre_eV": -7.82, "lower_mark_eV": -9.8, "upper_mark_eV": -0.6}, "Bi 6p": {"electrons_per_atom": 1.2, "centre_eV": -3.7, "lower_mark_eV": -5.1, "upper_mark_eV": -1.1}, "O 2p": {"electrons_per_atom": 5.0, "centre_eV": -2.08, "lower_mark_eV": -5.6, "upper_mark_eV": -0.4}, "F 2p": {"electrons_per_atom": 5.6, "centre_eV": -3.39, "lower_mark_eV": -5.1, "upper_mark_eV": -1.8}}, "shares_within_0.3_eV_of_the_valence_band_top_percent": {"O 2p": 59, "Bi 6s": 18, "F 2p": 16, "Bi 6p": 6, "the rest": 2}, "shares_within_0.3_eV_of_the_conduction_band_bottom_percent": {"Bi 6p": 76, "O 2p": 5, "Bi 6s": 4, "F 2p": 3, "the rest": 12}, "shares_of_the_highest_filled_state_percent": {"O 2p": 61, "Bi 6s": 19, "F 2p": 13, "Bi 6p": 5, "the rest": 2}, "shares_of_the_lowest_empty_state_percent": {"Bi 6p": 78, "Bi 6s": 6, "O 2p": 4, "F 2p": 2, "the rest": 11}}, "ground_state": {"method": "r²SCAN", "program": "our DFT code", "energy_above_hull_meV_per_atom": 44, "magnetic_order": "none"}, "notes_on_the_results": {"notes": ["The remaining notes are on the crystal's structure and ground state.", "The crystal's relaxation moved far from the starting structure.", "Another structure of this formula, one from the Materials Project in space group P2_1/c, lies 10 meV per atom below the crystal.", "Without spin–orbit coupling, a wide gap in r²SCAN of an oxide of Bi is typically within about 10% of the measured edge of absorption."]}, "run_times": {"this_property": ["Our DFT code, r²SCAN single point with density of states (19 atoms, 105 k-points, 700-point k-mesh for the density of states): 89 s on 16 vCPUs (AMD EPYC)."]}}